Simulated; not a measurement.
{"formula": "Cd4TeSe2S", "space_group": "I-42m", "property": "point defect", "of": {"defect": "interstitial H"}, "method": {"name": "r²SCAN+rVV10 supercell at one k-point, searched from several starting structures in PBEsol, corrected for its size, and set against HSE06's band edges", "program": "VASP 6.6.1, with our DFT code for the band edges and the permittivity, and pydefect 0.10.1 for the correction", "known_error": "Hydrogen's levels were 0.07 eV from measured ones on average in eight semiconductors; formation energies were 0.5 eV off for Schottky and Frenkel pairs, nearly all in halides, and a like calculation of neutral oxygen vacancies was 0.8 eV off."}, "notes": ["Charges from +1 to −1 were calculated, in a supercell of 48 atoms whose images lie 11.5 Å apart. There, at one mean-value k-point, away from Γ, VASP relaxed twelve defect structures with PBEsol, and then, with r²SCAN+rVV10, the best at each charge that the defect held. A relaxation stops, often at its first step in the second functional, once it is predicted to gain under 4 meV more in the first or 8 meV in the second, and that gain is counted. One that runs out of steps may have up to 50 meV left. The size correction (after Kumagai and Oba) uses a static permittivity of 10.0.", "H₂ is taken as no richer than at 1000 K and 1 bar, and all else is at 0 K. Steam and hydrogen's other gaseous compounds are counted only as solids at 0 K, so in a crystal that hydrogen reduces easily the true formation energy is higher.", "Only its likeliest places were calculated, so a lower one may have been missed. Only the nearest neighbours are listed, so longer bonds may be left out.", "The remaining notes are on the crystal's structure and ground state.", "Without spin–orbit coupling, a narrow gap in r²SCAN+rVV10 of a compound of Sb, Te, Hg or Tl can be too wide as well as too narrow.", "With spin–orbit coupling a gap in r²SCAN+rVV10 is usually too narrow, so it needn't be nearer the real one than the gap without."], "structure": {"cell": {"a": 6.148, "c": 12.239}, "sites": [["Cd", "8i", 0.2318, 0.2318, 0.6266], ["Te", "2a", 0, 0, 0], ["Se", "4d", 0, 0.5, 0.25], ["S", "2b", 0, 0, 0.5]], "relaxed_in": "r²SCAN+rVV10", "starting_structure": "a calculated one from the Alexandria database"}, "values": {"host_band_gap_eV": 1.56, "stable_charges": [1, -1], "transition_levels": [{"charges": "+1/-1", "above_valence_band_eV": 1.41, "below_conduction_band_eV": 0.15}], "formation_energy_with_fermi_level_at_valence_band_top_eV": {"+1": 0.55, "-1": 3.37}, "formation_energy_with_fermi_level_in_mid_gap_eV": 1.33, "growth_for_these_energies": {"favours_the_defect": "most", "chemical_potentials_from_elements_at_0_K_eV": {"H": -0.71}, "in_equilibrium_with": ["H₂ gas at 1000 K and 1 bar"]}}, "ground_state": {"method": "r²SCAN+rVV10", "program": "our DFT code", "energy_above_hull_meV_per_atom": 11, "magnetic_order": "none"}, "notes_on_the_results": {"notes": ["Aligned by the mean electrostatic potential, HSE06's valence-band top lies 0.26 eV below r²SCAN+rVV10's, and its conduction-band bottom 0.23 eV above r²SCAN+rVV10's, whose gap is 1.07 eV with the supercell's settings. These values leave out spin–orbit coupling, which narrows the ground state's gap by 0.12 eV. Unless it is said below, a deep level stays put while those edges move, so its depth changes by that edge's shift.", "The level (+1/−1) takes more than one electron at once (negative U), and there the charge 0 lies 0.14 eV higher by a hydrogen-like estimate.", "At a charge of +1, it has 1 S at 1.35 Å, and one Cd atom has moved 0.8 Å away from it. At a charge of −1, it has 2 Cd at 1.91 to 1.94 Å."]}, "run_times": {"this_property": ["Our DFT code, r²SCAN single point, 2 runs (8 atoms): 5 s (36 k-points) and 15 s (200 k-points) on 4 vCPUs (AMD EPYC).", "Our DFT code, r²SCAN single point with band energies, 2 runs (8 atoms, 36 k-points): 4 s (bands at 3 k-points) and 19 s (bands at 49 k-points) on 4 vCPUs.", "Our DFT code, HSE06 single point (8 atoms, 75 k-points): 49 s on 16 vCPUs (AMD EPYC).", "Our DFT code, r²SCAN single point with band energies (8 atoms, 75 k-points, bands at 4 k-points): 10 s on 4 vCPUs (AMD EPYC).", "Our DFT code, r²SCAN DFPT Γ-point phonons, permittivity and Born charges with their ground state (8 atoms, 5×5×5 k-mesh, 7×7×7 k-mesh for the density and further k-points of its own for the field's response): 66 s on 16 vCPUs (AMD EPYC).", "pydefect, finite-size charge corrections, 12 runs: 2 to 3 s each on 4 vCPUs (AMD EPYC), summing to 29 s.", "Its runs, timed or not, include those on the perfect crystal, and any on an element, but not those behind its hull of competing phases."]}}